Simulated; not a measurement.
{"formula": "SrAgAl3", "space_group": "I4mm", "property": "electric field gradients and quadrupole couplings", "method": {"name": "r²SCAN", "program": "dft", "known_error": "In our tests on 74 crystals, 83 quadrupole couplings of various elements lay typically 10% from the measured ones, and within 25% four times in five, though small ones can be far off."}, "notes": ["The gradients are for atoms at rest. Vzz is the tensor's principal value of largest size. A coupling is the size of eQVzz/h, for the isotope's tabulated quadrupole moment Q (Stone, IAEA, INDC(NDS)-0833, 2021). A site's number counts its element's sites in the structure's order."], "caution": "Some of these results are doubtful; see the notes after them.", "values": {"sites": {"Sr": {"Vzz_1e21_V_per_m2": 3.12, "asymmetry": 0.0, "isotope": "87Sr", "quadrupole_coupling_size_MHz": 23.0, "highest_NQR_line_MHz": 3.84}, "Ag": {"Vzz_1e21_V_per_m2": -4.2, "asymmetry": 0.0}, "Al1": {"Vzz_1e21_V_per_m2": -0.46, "asymmetry": 0.0, "Vzz_axis": "along c (towards a neighbouring Ag)", "isotope": "27Al", "quadrupole_coupling_size_MHz": 1.63, "highest_NQR_line_MHz": 0.489}, "Al2": {"Vzz_1e21_V_per_m2": -1.38, "asymmetry": 0.51, "Vzz_axis": "along c", "isotope": "27Al", "quadrupole_coupling_size_MHz": 4.88, "highest_NQR_line_MHz": 1.4}}}, "structure": {"cell": {"a": 4.326, "c": 11.644}, "sites": [["Sr", "2a", 0, 0, 0], ["Ag", "2a", 0, 0, 0.3854], ["Al", "2a", 0, 0, 0.6129], ["Al", "4b", 0, 0.5, 0.2515]], "relaxed_in": "r²SCAN", "starting_structure": "a calculated one from the Materials Project"}, "ground_state": {"method": "r²SCAN", "program": "dft", "energy_above_hull_meV_per_atom": 0, "magnetic_order": "none"}, "notes_on_the_results": {"notes": ["By Löwdin's projections, Al1's p orbital along the axis of Vzz holds 0.84 electrons, and the two across it 0.75 each on average; Al2's p orbital along the axis of Vzz holds 0.85 electrons, and the two across it 0.69 each on average. These counts move charge from anions to cations, so they compare only between sites with like neighbours, and to about 0.03 electron. In our tests an imbalance of under 0.2 electron followed the gradient poorly.", "At Sr and Ag, a coarser mesh of k-points may change the gradient by up to a quarter, or by 0.04 × 10²¹ V/m² where it is small."]}, "run_times": {"this_property": ["r²SCAN single point with electric field gradients (5 atoms, 4,000 k-points): 12 s on 16 vCPUs (AMD EPYC).", "r²SCAN single point with electric field gradients (5 atoms, 1,728 k-points): 18 s on 4 vCPUs (AMD EPYC).", "r²SCAN single point (5 atoms, 864 k-points): 11 s on 4 vCPUs (AMD EPYC).", "Together these used 5.1 vCPU-minutes."]}}